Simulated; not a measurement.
{"film": "amorphous In–Zn oxide (In:Zn = 5:1)", "defect": "one added H", "method": "Plane-wave PAW DFT in VASP 6.6.1, with the potentials In_d, Ga_d_GW, Zn, O and H, at 450 eV, in a periodic amorphous cell of about 72 metal atoms, made self-consistent at the one k-point (¼, ¼, ¼). Each run begins with a rough one in PBEsol, which in a charged cell gives a BRMIX warning, as it starts from neutral atoms. Every run is a single point at a structure that r²SCAN relaxed in our DFT code, in a cell that a learned potential had quenched. A defect's structure is a minimum from a search about one site. It needn't be the lowest there, nor its charge the stable one. The cell has one defect for about 100 O, and a uniform background cancels any charge. Its O are matched to the perfect film's by the least movement, which also names any vacant site, and a distance from the defect is from the nearest of that site and its H. r²SCAN and LAK are meta-GGAs, and HSE06 is a screened hybrid. A shift is a core electron's binding energy, as XPS sees it, less its element's mean in the perfect cell. An initial-state shift has no hole, and is that of the depth of r²SCAN's 1s level, for the metals too. A shift with the hole comes from the cost in total energy of taking an electron from one atom's O 1s, In 3d, Ga 2p or Zn 2p shell and out of the cell, while the valence electrons relax, without spin, and the atoms and the other core electrons are held. That cost less the 1s level's depth is set against its mean over eight O, or two atoms of that metal, drawn at random from the perfect cell, and the difference is added to the initial-state shift. A defect's cell is aligned with the perfect one on the levels of the half of the atoms that lie furthest from the defect. The atoms described are any hydroxyl's O, the nearest metal to any H on metal and, where electrons are trapped, the nearby metal or pair of metals whose spheres gain most s electrons in r²SCAN. Beside an H, those must also match the metals that hold the electrons in our DFT code. If that leaves no O or no metal, the most changed one is added, which is that within 4 Å whose 1s level the defect moves most, up or down. In, Ga and Zn count as bonded to O within 2.65, 2.35 and 2.5 Å, and to H within 2.45, 2.2 and 2.25, and H to O within 1.3.", "film's_making": "The film is modelled by 7 cubic, periodic and stoichiometric cells of 174 atoms, with no surface and no hydrogen of their own. A learned potential cooled each from a melt, at 30 K/ps from 1,900 to 700 K, at no pressure. Most compositions were cooled more slowly, but those like this one then tend to crystallise. 1 more of this film's cells was dropped for beginning to crystallise. r²SCAN relaxed the cells to zero pressure, though a cube keeps a shear stress of about 1 GPa, and aged them: it put a vacancy (neutral, and +2) or a proton at each O, or a hydride beside each metal atom, relaxed, undid that and relaxed again, and kept any form that was over 0.04 eV lower with no O–O or metal–metal bond. A wider search can still find lower ones. A sputtered or ALD film isn't made so, and its structure may differ.", "known_errors": "An initial-state shift can have the wrong sign beside a defect: in our first 450 or so defects, r²SCAN's hole added 0.4 to 1.0 eV at a hydroxyl, and took 0.3 to 1.0 eV from a metal with trapped electrons, 0.2 ± 0.1 from a hydride's metal and 0.1 ± 0.2 from an O beside a vacancy. Beside a charged defect that was alone, with no free carriers, the shifts would be roughly 0.2 eV higher for each positive charge and lower for each negative one, which can be 100% of them, and that isn't added. The few drawn atoms leave the zero of the shifts with a hole unsure by about 0.04 eV, or 8% of a shift of 0.5 eV. In five defects' cells, a cutoff of 600 eV or four k-points moved r²SCAN's shifts by at most 0.01 eV, or 2% of their mean size. Between gases, such shifts were within about 5% of those of PySCF with all electrons, though each metal had only two or three gases. No larger cell was tried, and no second code has repeated a film.", "lab_check": "Against hydroxyls' measured O 1s shifts in eight crystalline hydroxides and oxyhydroxides, r²SCAN's were 14% (0.16 eV) off on average, mostly too small, which passes our bar of 25%. LAK's and HSE06's were 12% off. In amorphous InGaZnO₄, ZnGa₂O₄ and ZnAl₂O₄, seven separations of O 1s from a metal's line, less the same in that metal's own oxide, were 92% (0.23 eV) off in r²SCAN, which misses that bar, though the sources themselves scatter by 0.1 to 0.3 eV. The shifts of metal–metal bonds in GaSe and InSe had the right sign and were 33% too small, but are too few for a test. No shift at a vacancy or a hydride was checked.", "series": "XPS shifts: added H atoms in amorphous In–Zn oxide (In:Zn = 5:1)", "cell": {"name": "cell 6, site 100", "atoms_with_no_defect": "In60 Zn12 O102", "side_Å": 13.24, "film's_density_g/cm³": 6.63}, "charge": "−1", "hydrogen_is": "a hydroxyl", "atoms_within_4_Å_of_the_defect_or_described_below,_by_their_numbers_in_this_cell,_xyz_in_Å": "H 174: 0.00 0.00 0.00; O 145: -0.47 0.47 -0.74; O 154: 0.61 -0.48 1.35; Zn 60: 2.32 -0.54 -0.12; Zn 69: -0.13 2.36 -0.36; Zn 66: -1.00 -0.63 -2.22; In 13: -1.49 -0.56 1.96; O 77: 2.62 1.24 0.51; In 9: 1.36 1.09 2.59; O 100: 0.07 2.80 1.49; O 144: -0.81 -2.51 -1.77; O 85: 2.18 -1.56 -1.75; O 172: -0.77 -2.70 1.58; O 123: -2.74 1.03 1.39; In 7: 1.32 -2.56 1.83; O 103: 0.96 2.74 -1.92; O 92: -3.07 -1.70 0.71; O 157: -0.43 0.58 3.61; O 141: -2.97 -0.20 -2.16; O 106: 3.06 -1.63 1.27; O 146: -2.00 3.09 -0.53; In 55: -1.86 -3.32 -0.06; In 28: -0.29 1.69 -3.43", "about_this_form": ["A wider search in r²SCAN has since found a lower form at this site and charge.", "Its H is bonded as at charge +1, and metals nearby trap the two further electrons. Except in Ga-rich films with no In, such forms nearly always lie over their site's form at +1 in HSE06, even with the Fermi level at the conduction edge.", "The film doesn't go back once this defect is undone, so its changes include a lasting rearrangement."], "atoms": [{"line": "O 1s of atom 145", "is": "a hydroxyl's O", "neighbours_(and_how_many_O_each_metal_has)": "Zn at 1.91 Å (3 O), Zn at 1.96 Å (4 O); H at 1.000 Å", "from_the_defect_Å": 1.0, "in_the_perfect_film": "Zn at 1.98 Å (5 O), Zn at 2.00 Å (4 O), In at 2.03 Å (4 O), In at 2.53 Å (6 O)", "moved_from_there_Å": 2.82, "initial-state_shift_in_r²SCAN_eV": 0.02, "of_which_the_change_from_the_perfect_film_eV": -0.48, "shift_with_the_hole_eV": {"r²SCAN": 0.67, "LAK": 0.76, "HSE06": 0.61}}, {"line": "In 3d of atom 28", "is": "a metal with a share of the trapped electrons", "neighbours": "O at 2.10, 2.17 and 2.23 Å; nearest metal Zn at 2.71 Å", "from_the_defect_Å": 3.84, "in_the_perfect_film": "O at 2.03, 2.05, 2.05 and 2.11 Å; nearest metal In at 3.05 Å", "moved_from_there_Å": 0.44, "s_electrons_gained_in_r²SCAN": 0.13, "initial-state_shift_in_r²SCAN_eV": 0.57, "of_which_the_change_from_the_perfect_film_eV": 0.21, "shift_with_the_hole_eV": {"r²SCAN": -0.09, "LAK": -0.08, "HSE06": -0.09}}], "other_atoms_within_4_Å": {"columns": "the atom (and its neighbours), its distance from the defect in Å, its initial-state shift in r²SCAN, and the change in that from the perfect film, in eV", "rows": ["O 154 (In3Zn, was InZn3) 1.55 -0.36 -0.60", "Zn 60 (4 O) 2.39 0.03 -0.16", "Zn 69 (4 O) 2.39 -0.11 -0.03", "Zn 66 (3 O, was 4 O) 2.51 0.86 0.64", "In 13 (6 O) 2.52 0.06 0.17", "O 77 (In3Zn) 2.94 -0.11 0.07", "In 9 (6 O, was 5 O) 3.12 -0.03 -0.39", "O 100 (In3Zn, was In2Zn) 3.17 -0.24 0.46", "O 144 (InZn3) 3.18 0.39 0.21", "O 85 (In2Zn2) 3.20 0.04 0.11", "O 172 (In4) 3.22 -0.46 -0.29", "O 123 (In3) 3.24 -0.43 0.07", "In 7 (5 O) 3.41 -0.38 -0.39", "O 103 (In3Zn) 3.48 0.15 -0.16", "O 92 (In4) 3.58 -0.28 0.03", "O 157 (In4) 3.68 -0.57 -0.54", "O 141 (In3Zn) 3.68 0.58 -0.08", "O 106 (In2Zn, was In3Zn) 3.69 -0.86 -1.46", "O 146 (In3Zn) 3.72 0.27 0.04", "In 55 (6 O) 3.80 -0.47 -0.10"]}, "initial-state_shifts_in_r²SCAN_of_the_cell's_101_O_other_than_a_hydroxyl's": {"mean_change_from_the_perfect_film_of_the_13_within_4_Å_eV": -0.16, "greatest_eV": {"here": 0.63, "at_the_same_sites_in_the_perfect_film": 0.65}, "number_over_+0.8_eV": {"here": 0, "at_the_same_sites_in_the_perfect_film": 0}}, "rough_addition_to_the_shifts_beside_the_defect_if_it_were_alone,_with_no_background_or_free_carriers,_as_a_point_charge_in_the_film's_calculated_static_permittivity_eV": -0.17, "mean_seconds_for_one_hole_on_16_vCPUs,_with_the_last_two_starting_from_r²SCAN's_orbitals": {"the start in PBEsol": 269, "r²SCAN": 368, "LAK": 528, "HSE06": 2566}, "run_times": ["r²SCAN ground state, with core levels and field gradients, in VASP, 2 runs (174 to 175 atoms): 717 to 986 s each on 16 vCPUs (AMD EPYC).", "single points with a core hole in r²SCAN, then LAK, then HSE06, in VASP, 2 runs (175 atoms): 2,920 to 4,544 s each on 16 vCPUs (AMD EPYC).", "LAK ground state, with core levels and field gradients, in VASP (175 atoms): 640 s on 16 vCPUs (Intel Xeon).", "HSE06 ground state, with core levels and field gradients, in VASP (175 atoms): 2,998 s on 16 vCPUs (Intel Xeon)."]}